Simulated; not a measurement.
{"formula": "La2NiPtSi4", "space_group": "Amm2", "property": "Bader charges", "method": {"name": "r²SCAN, with Bader's analysis of the density", "program": "our DFT code", "known_error": "In our tests on over 100 crystals, our DFT code's and VASP's mean charges of an element differed by 0.01 e in the median, and by about 0.3 e at most, in perchlorates, where our DFT code's match a calculation with all the electrons."}, "notes": ["Sites are numbered by element in the order of the structure's list, and are given only where an element's atoms differ by 0.05 e or more.", "A Bader charge is not an oxidation state: in a salt it's usually smaller, and in an alloy it also counts how the atoms share the space.", "Our own script averages the atoms' charges, and gives any maximum of the density on a bond between two like atoms of a non-metal or metalloid to those atoms.", "Electrons between the atoms, as in an electride, count as an atom's unless the density has a maximum there.", "The values leave out spin–orbit coupling."], "structure": {"cell": {"a": 4.169, "b": 4.276, "c": 16.961}, "sites": [["La", "2a", 0, 0, 0], ["La", "2b", 0.5, 0, 0.2071], ["Ni", "2a", 0, 0, 0.3529], ["Pt", "2b", 0.5, 0, 0.8543], ["Si", "2a", 0, 0, 0.6401], ["Si", "2a", 0, 0, 0.7851], ["Si", "2b", 0.5, 0, 0.4213], ["Si", "2b", 0.5, 0, 0.5666]], "relaxed_in": "r²SCAN", "starting_structure": "a calculated one from the Open Quantum Materials Database"}, "values": {"mean_charges_e": {"La": 1.49, "Ni": -0.31, "Pt": -1.63, "Si": -0.26}, "charges_of_unlike_sites_e": {"Si1": -0.82, "Si2": 0.32, "Si3": 0.27, "Si4": -0.81}, "mean_basin_volumes_Å3": {"La": 21.0, "Ni": 14.2, "Pt": 22.8, "Si": 18.1}}, "ground_state": {"method": "r²SCAN", "program": "our DFT code", "energy_above_hull_meV_per_atom": 85, "magnetic_order": "none"}, "run_times": {"this_property": ["Our DFT code, r²SCAN single point with Bader charges (8 atoms, 576 k-points): 63 s on 4 vCPUs (Intel Xeon)."]}}